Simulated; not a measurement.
{"formula": "LaPd2Ge2", "space_group": "I4/mmm", "property": "electric field gradients and quadrupole couplings", "method": {"name": "r²SCAN", "program": "dft", "known_error": "In our tests on 74 crystals, 83 quadrupole couplings of various elements lay typically 10% from the measured ones, and within 25% four times in five, though small ones can be far off."}, "notes": ["The gradients are for atoms at rest. Vzz is the tensor's principal value of largest size. A coupling is the size of eQVzz/h, for the isotope's tabulated quadrupole moment Q (Stone, IAEA, INDC(NDS)-0833, 2021)."], "caution": "Some of these results are doubtful; see the notes after them.", "values": {"sites": {"La": {"Vzz_1e21_V_per_m2": -0.76, "asymmetry": 0.0, "Vzz_axis": "along c", "isotope": "139La", "quadrupole_coupling_size_MHz": 3.8, "highest_NQR_line_MHz": 0.813}, "Pd": {"Vzz_1e21_V_per_m2": null}, "Ge": {"Vzz_1e21_V_per_m2": 6.49, "asymmetry": 0.0, "isotope": "73Ge", "quadrupole_coupling_size_MHz": 30.8, "highest_NQR_line_MHz": 5.13}}}, "structure": {"cell": {"a": 4.386, "c": 10.114}, "sites": [["La", "2a", 0, 0, 0], ["Pd", "4d", 0, 0.5, 0.25], ["Ge", "4e", 0, 0, 0.3758]], "relaxed_in": "r²SCAN", "starting_structure": "a calculated one from the Materials Project"}, "ground_state": {"method": "r²SCAN", "program": "dft", "energy_above_hull_meV_per_atom": 0, "magnetic_order": "none"}, "notes_on_the_results": {"notes": ["In 10²¹ V/m², Vzz comes out as +2.22 (asymmetry 0.00) at Pd. That isn't given as a value, since it's what is left of large parts that cancel, on which our codes have disagreed.", "At La, a coarser mesh of k-points changes the gradient by 8%.", "At Ge, a coarser mesh of k-points may change the gradient by up to a quarter, or by 0.04 × 10²¹ V/m² where it is small.", "The remaining notes are on the crystal's structure and ground state.", "Learned potentials relaxed some other structures of this formula and put them higher, and DFT didn't calculate them, so one may still be lower."]}, "run_times": {"this_property": ["r²SCAN single point with electric field gradients, 2 runs (5 atoms): 10 s (2,025 k-points) and 20 s (4,000 k-points) on 4 vCPUs (AMD EPYC)."]}}